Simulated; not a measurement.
{"formula": "Sb2S3", "space_group": "Pnma", "property": "self-trapping of a carrier as a small polaron", "of": {"carrier": "hole"}, "method": {"name": "r²SCAN+rVV10 supercell at one k-point, searched from several distortions in PBEsol, with the carrier's self-interaction avoided by taking its energy from an orbital of the distorted, neutral cell and its forces from a run with a twentieth of it", "program": "VASP 6.6.1, with our DFT code for the permittivities", "known_error": "In 34 cases in oxides and halides, of which only three were free holes, it agreed with measurement on whether a carrier traps itself."}, "notes": ["Only a few of the crystal's bonds and sites were distorted, so a trap elsewhere isn't ruled out.", "The values leave out spin–orbit coupling.", "The remaining notes are on the crystal's structure and ground state.", "The gap in r²SCAN+rVV10 is typically 20 to 30% too narrow, by our tests."], "caution": "The crystal's structure or ground state is in some doubt; see the notes after the results.", "values": {"trapping_energy_eV": 0.0}, "structure": {"cell": {"a": 11.479, "b": 3.842, "c": 11.215}, "sites": [["Sb", "4c", 0.0289, 0.25, 0.1732], ["Sb", "4c", 0.3526, 0.25, 0.965], ["S", "4c", 0.0496, 0.25, 0.6223], ["S", "4c", 0.2045, 0.25, 0.3091], ["S", "4c", 0.376, 0.25, 0.5608]], "relaxed_in": "r²SCAN+rVV10", "starting_structure": "a calculated one from the Materials Project"}, "ground_state": {"method": "r²SCAN+rVV10", "program": "our DFT code", "energy_above_hull_meV_per_atom": 0, "magnetic_order": "none"}, "notes_on_the_results": {"notes": ["The supercell has 60 atoms, and its images lie 11.2 Å apart. In that cell, at one mean-value k-point, away from Γ, VASP relaxed six starting distortions with PBEsol, in which none bound the hole, and then the likeliest of them with r²SCAN+rVV10. In r²SCAN+rVV10, at that k-point, the undistorted cell's highest filled orbital is 73% on S and 27% on Sb, counting only what lies within spheres about the atoms.", "No self-trapped hole was found. From the likeliest starting structure it spread too far to count as localised in both functionals, even when the forces that it exerts on the atoms were artificially increased. So the trapping energy is given as 0. A large polaron, wider than the cell, isn't ruled out.", "A starting distortion around a single atom was calculated for S and Sb. A lower state may have been missed, since the starting structures covered two of the three sites of S.", "The remaining notes are on the crystal's structure and ground state.", "The crystal's relaxation began in space group Pmn2_1 with 20 atoms in the primitive cell, and ended within 0.03 Å of the higher symmetry of space group Pnma.", "Only estimates put some other structures of this formula higher, so one may still be lower. They rest partly on a stored DFT result in ABINIT's r²SCAN, shifted by a fit to the scale of our DFT code's r²SCAN+rVV10, and partly on a structure that a learned potential relaxed, and DFT didn't."]}, "run_times": {"this_property": ["Our DFT code, r²SCAN single point, 2 runs (20 atoms): 13 s (20 k-points) and 20 s (90 k-points) on 4 vCPUs (AMD EPYC).", "Our DFT code, r²SCAN single point with band energies (20 atoms, 20 k-points, bands at 59 k-points): 11 s on 16 vCPUs (AMD EPYC).", "Our DFT code, r²SCAN single point with band energies, 4 runs (20 atoms, 20 k-points): from 13 s (bands at 4 k-points) to 18 s (bands at 16 k-points) on 4 vCPUs (AMD EPYC), summing to 62 s.", "Our DFT code, r²SCAN DFPT Γ-point phonons, permittivity and Born charges with their ground state (20 atoms, 32 k-points, 32-point k-mesh for the density and further k-points of its own for the field's response): 2.4 min on 16 vCPUs (AMD EPYC).", "Our DFT code, r²SCAN DFPT Γ-point phonons with their ground state (20 atoms, 126 k-points): 2.1 min on 16 vCPUs (AMD EPYC).", "pydefect, finite-size charge corrections: 3 s on 4 vCPUs (AMD EPYC)."]}}